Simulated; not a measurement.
{"formula": "YbAg", "space_group": "Pm-3m", "property": "surface energy and work function", "of": {"face": "(1 1 1)", "terminations": ["Ag, with Yb at 1.04 Å beneath it as cut", "Yb, with Ag at 1.04 Å beneath it as cut"]}, "method": {"name": "r²SCAN on a slab", "program": "dft", "known_error": "In our r²SCAN tests, work functions were 0.2 eV too low on average and up to 0.7 (37 faces of 16 crystals), and five elements' mean surface energies within 21% of measurement; compounds' are untested."}, "notes": ["The surface stress is rough: in our test on one face of a metal, it went from 0.8 to 1.9 N/m with the mesh and the thickness.", "The cut breaks 26.5 Yb–Ag (3.13 Å), 13.2 Ag–Ag (3.62 Å) and 13.2 Yb–Yb (3.62 Å) bonds per nm², for the two new faces together.", "The slab's two sides differ, so its energy and stress are their means, and any pair of numbers is in the order of the terminations.", "The slab is bare and stoichiometric. A learned potential (PET-OMat) chose its cut and starting positions, from which r²SCAN relaxed it, with its middle held. A reconstruction may have been missed, and no other thickness was tried.", "The values leave out spin–orbit coupling.", "The remaining notes are on the crystal's structure and ground state.", "r²SCAN binds trivalent Yb too weakly, by about 0.6 eV for each Yb atom beyond its usual error, and divalent YbCl₂ by 0.4, in our tests against measurement. It also puts Yb's filled 4f levels too high, which narrows the gap of a compound of divalent Yb or closes it."], "caution": "The crystal's structure or ground state is in some doubt; see the notes after the results.", "values": {"mean_surface_energy_J_per_m2": 0.9, "work_function_eV": [3.41, 2.66], "mean_tensile_surface_stress_averaged_over_directions_N_per_m": 0.6, "outer_atoms_move_out_from_slab_middle_A": [{"Ag": -0.34}, {"Yb": 0.01}]}, "structure": {"cell": {"a": 3.617}, "sites": [["Yb", "1a", 0, 0, 0], ["Ag", "1b", 0.5, 0.5, 0.5]], "relaxed_in": "r²SCAN", "starting_structure": "a measured one from the Crystallography Open Database", "slab": {"atoms": 14, "thickness_A": 14.6, "surface_cell": {"a": 5.12, "b": 5.12, "gamma": 60.0}}}, "ground_state": {"method": "r²SCAN", "program": "dft", "energy_above_hull_meV_per_atom": 0, "magnetic_order": "none"}, "notes_on_the_results": {"notes": ["Another cut of this face gives 0.9 J/m².", "The remaining notes are on the crystal's structure and ground state.", "Spin–orbit coupling takes the ground state's density of states at the Fermi level from 1.02 to 1.82 per eV per atom. So large a change may come from a sharp peak, and is then unreliable."]}, "run_times": {"this_property": ["The learned potential PET-OMat, first guess at the structure, which DFT may not use (2 atoms): 14 s on 4 vCPUs (AMD EPYC).", "The learned potential PET-OMat, screening and relaxations of candidate slabs, 3 runs (at most 112 atoms): from 16 s (1 face) to 32 s (7 faces) on 16 vCPUs, summing to 74 s.", "r²SCAN relaxation in a fixed cell, 4 runs (cell with vacuum): from 24 s (16 atoms, 50 k-points, 4 steps) to 2.3 min (28 atoms, 40 k-points, 5 steps) on 16 vCPUs (Intel Xeon), summing to 3.6 min.", "r²SCAN relaxation in a fixed cell (8 atoms, 100 k-points, cell with vacuum, 4 steps): 20 s on 4 vCPUs (Intel Xeon).", "r²SCAN single point, 3 runs (cell with vacuum): from 19 s (16 atoms, 120 k-points) to 3.4 min (28 atoms, 77 k-points) on 16 vCPUs, summing to 4.1 min.", "r²SCAN single point, 7 runs: from 17 s (2 atoms, 4,050 k-points) to 2.5 min (4 atoms, 2,464 k-points) on 4 vCPUs (Intel Xeon), summing to 6.4 min.", "Together these used 2.9 vCPU-hours.", "These runs were for 5 cuts of its faces together."]}}